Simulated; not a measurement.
{"film": "amorphous In–Ga–Zn oxide (In:Ga:Zn = 1:2:1)", "defect": "one H in an oxygen vacancy", "method": "Plane-wave PAW DFT in VASP 6.6.1, with the potentials In_d, Ga_d_GW, Zn, O and H, at 450 eV, in a periodic amorphous cell of about 72 metal atoms, made self-consistent at the one k-point (¼, ¼, ¼). Each run begins with a rough one in PBEsol, which in a charged cell gives a BRMIX warning, as it starts from neutral atoms. Every run is a single point at a structure that r²SCAN relaxed in our DFT code, in a cell that a learned potential had quenched. A defect's structure is a minimum from a search about one site. It needn't be the lowest there, nor its charge the stable one. The cell has one defect for about 100 O, and a uniform background cancels any charge. Its O are matched to the perfect film's by the least movement, which also names any vacant site, and a distance from the defect is from the nearest of that site and its H. r²SCAN and LAK are meta-GGAs, and HSE06 is a screened hybrid. A quadrupole coupling, as NMR sees it, is C_Q = eQV_zz/h, where V_zz is the largest principal value in size of the electric field gradient at the nucleus, with the atoms at rest and no spin. η is that tensor's asymmetry, from 0 to 1, and near 1 the sign of C_Q means little. Q is 2.85783 for ²H, −25.58 for ¹⁷O, 772 for ¹¹⁵In, 107 for ⁷¹Ga and 122 for ⁶⁷Zn, in mb (Pyykkö, Mol. Phys. 116, 1328, 2018), the last good to 8%. The cores are frozen, so their polarisation is left out. The atoms described are any H, any hydroxyl's O, the nearest metal to any H on metal and, where electrons are trapped, the nearby metal or pair of metals whose spheres gain most s electrons in r²SCAN. Beside an H, those must also match the metals that hold the electrons in our DFT code. If that leaves no O or no metal, the most changed one is added, which is that within 4 Å whose 1s level the defect moves most, up or down. In, Ga and Zn count as bonded to O within 2.65, 2.35 and 2.5 Å, and to H within 2.45, 2.2 and 2.25, and H to O within 1.3.", "film's_making": "The film is modelled by 8 cubic, periodic and stoichiometric cells of 171 atoms, with no surface and no hydrogen of their own. A learned potential cooled each from a melt, at 10 K/ps from 1,900 to 700 K, at no pressure. r²SCAN relaxed the cells to zero pressure, though a cube keeps a shear stress of about 1 GPa, and aged them: it put a vacancy (neutral, and +2) or a proton at each O, or a hydride beside each metal atom, relaxed, undid that and relaxed again, and kept any form that was over 0.04 eV lower with no O–O or metal–metal bond. A wider search can still find lower ones. A sputtered or ALD film isn't made so, and its structure may differ.", "known_errors": "Against PySCF's r²SCAN with all electrons in 11 small molecules, the gradients at In, Ga and Zn were on average 10 to 12% too small with the usual potentials, and 2 to 4% with semicore ones, which free the next s and p shells. With either they were about 4% too small at O, and 3% too large at H. In four cells of amorphous InGaZnO₄, semicore potentials raised In's by 10%, Ga's by 9% and Zn's by 4%. No value here is corrected for that. In five defects' cells with the usual potentials, a cutoff of 600 eV or four k-points moved an element's in r²SCAN by under 1% on average. No larger cell was tried, and no second code has repeated a film.", "lab_check": "Against seven measured couplings of Zn, Ga and O in crystalline oxides and hydroxides, r²SCAN's median miss was 20%, which misses our bar of 15%, LAK's 20% and HSE06's 18%. r²SCAN's were 20 to 26% too small at three Ga, 43% at the one Zn, and up to 17% too large at three O. With semicore potentials, which we tried afterwards, its median miss was 18%. We found none at In or H, or in a film.", "series": "Quadrupole couplings: single H atoms in oxygen vacancies in amorphous In–Ga–Zn oxide (In:Ga:Zn = 1:2:1)", "cell": {"name": "cell 1, site 132", "atoms_with_no_defect": "In18 Ga36 Zn18 O99", "side_Å": 12.86, "film's_density_g/cm³": 5.66}, "charge": "+1", "hydrogen_is": "H on metal", "metals_about_the_vacant_site_in_the_perfect_film": "InGa2Zn", "atoms_within_4_Å_of_the_defect_or_described_below,_by_their_numbers_in_this_cell,_xyz_in_Å": "the vacant site: -0.57 0.01 0.38; H 170: 0.00 0.00 0.00; Ga 20: 0.98 -0.53 1.16; In 4: -0.53 -0.88 -1.62; O 72: -2.06 1.49 0.37; Ga 25: -2.40 0.06 1.47; Zn 63: -0.41 2.29 -0.50; O 142: -1.46 -1.33 2.28; O 100: 0.60 0.64 2.51; O 90: -0.43 1.27 -2.23; O 163: 1.23 -2.31 0.98; O 158: 2.72 0.20 0.93; O 127: -1.12 -2.67 -0.65; O 74: 1.47 2.56 -0.14; O 102: 1.26 -1.79 -2.01; O 143: -2.53 -0.56 -2.07; O 113: -3.99 -0.62 0.73; O 116: -2.63 1.01 3.05; Zn 56: -0.12 -0.34 3.92; Zn 60: 2.21 1.65 2.35; In 5: 3.26 1.54 -0.86; In 16: 2.40 -2.94 -0.66; Ga 46: -3.99 -1.12 -1.08; Zn 69: -2.26 1.15 -2.96; Ga 26: -3.28 2.87 -0.13", "nuclei": [{"nucleus": "²H of atom 170", "is": "an H on metal", "neighbours_(and_how_many_O_each_metal_has)": "Ga at 1.61 Å (3 O), In at 1.92 Å (4 O); nearest O at 2.56 and 2.60 Å", "C_Q_MHz": {"r²SCAN": 0.078, "LAK": 0.081, "HSE06": 0.08}, "η": {"r²SCAN": 0.3, "LAK": 0.3, "HSE06": 0.3}}, {"nucleus": "¹⁷O of atom 72", "is": "the most changed O within 4 Å", "neighbours_(and_how_many_O_each_metal_has)": "Ga at 1.83 Å (4 O), Ga at 1.91 Å (4 O), Zn at 2.02 Å (4 O)", "from_the_defect_Å": 2.09, "in_the_perfect_film": "Ga at 1.87 Å (5 O), Ga at 1.88 Å (5 O), Zn at 2.01 Å (5 O)", "moved_from_there_Å": 0.51, "in_the_perfect_film_in_r²SCAN": {"C_Q_MHz": 4.26, "η": 0.82}, "C_Q_MHz": {"r²SCAN": 5.91, "LAK": 5.59, "HSE06": 6.08}, "η": {"r²SCAN": 0.54, "LAK": 0.55, "HSE06": 0.55}}, {"nucleus": "⁷¹Ga of atom 20", "is": "the nearest metal to an H on metal", "neighbours": "O at 1.81, 1.82 and 1.90 Å; H at 1.61 Å; nearest metal Zn at 2.77 Å", "from_the_defect_Å": 1.61, "in_the_perfect_film": "O at 1.81, 1.82, 1.84 and 1.91 Å; nearest metal Zn at 2.74 Å", "moved_from_there_Å": 0.16, "in_the_perfect_film_in_r²SCAN": {"C_Q_MHz": 29.6, "η": 0.7}, "C_Q_MHz": {"r²SCAN": -24.4, "LAK": -24.5, "HSE06": -25.9}, "η": {"r²SCAN": 0.77, "LAK": 0.77, "HSE06": 0.7}}], "other_atoms_within_4_Å": {"columns": "the atom (and its neighbours), its distance from the defect in Å, C_Q in MHz in the perfect film in r²SCAN, the same here in r²SCAN, LAK and HSE06, and η here in r²SCAN", "rows": ["In 4 (4 O and 1 H, was 5 O) 1.92 -208 320 315 338 0.81", "Ga 25 (4 O, was 5 O) 2.13 6.5 22.2 22.2 22.8 0.83", "Zn 63 (4 O, was 5 O) 2.38 -19.2 25.1 25.6 25.5 0.64", "O 142 (Ga2Zn, was Ga3Zn) 2.49 -3.34 -5.53 -5.33 -5.70 0.59", "O 100 (GaZn2) 2.51 5.05 4.20 3.96 4.37 0.22", "O 90 (InZn3) 2.60 1.30 -0.79 -0.78 -0.85 0.93", "O 163 (InGaZn) 2.80 5.14 4.89 4.65 5.02 0.53", "O 158 (InGa2Zn) 2.88 2.20 2.12 1.98 2.21 0.45", "O 127 (In2Ga) 2.92 4.25 4.22 3.92 4.42 0.80", "O 74 (InGaZn) 2.95 4.52 4.40 4.08 4.62 0.46", "O 102 (In3) 2.97 5.79 5.83 5.38 6.10 0.15", "O 143 (InGaZn) 3.19 4.40 4.40 4.10 4.60 0.78", "O 113 (InGa2) 3.50 6.96 6.53 6.08 6.79 0.20", "O 116 (Ga3) 3.52 5.31 5.72 5.43 5.90 0.43", "Zn 56 (5 O) 3.59 -27.2 -30.5 -30.7 -31.8 0.63", "Zn 60 (4 O) 3.63 -21.7 -22.5 -22.8 -23.4 0.55", "In 5 (5 O) 3.70 224 241 238 254 0.45", "In 16 (5 O) 3.85 234 243 240 255 0.73", "Ga 46 (4 O) 3.89 8.2 -9.0 -8.9 -9.2 0.95", "Zn 69 (4 O) 3.90 -20.8 -22.1 -22.5 -23.0 0.82", "Ga 26 (4 O, was 5 O) 3.97 -12.8 -15.4 -15.5 -16.3 0.81"]}, "run_times": ["r²SCAN ground state, with core levels and field gradients, in VASP, 2 runs (171 atoms): 694 to 947 s each on 16 vCPUs (AMD EPYC).", "LAK ground state, with core levels and field gradients, in VASP (171 atoms): 840 s on 16 vCPUs (Intel Xeon).", "HSE06 ground state, with core levels and field gradients, in VASP (171 atoms): 2,442 s on 16 vCPUs (Intel Xeon)."]}